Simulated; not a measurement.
{"formula": "Mg2TiRh4Ge", "space_group": "P4/mmm", "property": "relaxed structure and formation energy", "method": {"name": "r²SCAN", "program": "dft", "known_error": "On alloys and other crystals with few anions or none in our tests, it missed measured formation enthalpies by 0.05 eV per atom and volumes by 1.5% on average. Its competing phases and elements may have used one too. Put on one zero, their energies agreed within 0.13 meV per atom in nine of ten, but about one magnetic run in fifty ended in another state."}, "notes": ["A learned potential took the relaxation's first steps, and DFT finished it. No distortion of lower symmetry was looked for, except any that an order of spins or orbitals brings, so the crystal may be unstable against one.", "The hull is built from a list of measured and predicted phases of these elements, in the same method. Most of those were relaxed by a learned potential and then loosely by DFT, which in a few left the potential's cell as it was.", "In our tests the cohesive energies of 22 transition metals missed by 0.4 eV per atom on average, and a compound carries its elements' errors in proportion.", "The states at the Fermi level are averaged over about 0.1 eV.", "A label such as Mg1 counts that element's sites, in the structure's order.", "The formation energy is relative to hcp Mg, ω-Ti (lower in r²SCAN than its usual form), fcc Rh and diamond Ge.", "Our list of phases has no other structure of this formula, so none was compared."], "structure": {"cell": {"a": 4.282, "c": 6.177}, "sites": [["Mg", "1a", 0, 0, 0], ["Mg", "1d", 0.5, 0.5, 0.5], ["Ti", "1b", 0, 0, 0.5], ["Rh", "4i", 0, 0.5, 0.2458], ["Ge", "1c", 0.5, 0.5, 0]], "relaxed_in": "r²SCAN", "before_relaxation": {"source": "a calculated one from the Open Quantum Materials Database", "space_group": "P4/mmm", "cell": {"a": 4.311, "c": 6.244}, "sites": [["Mg", "1a", 0, 0, 0], ["Mg", "1d", 0.5, 0.5, 0.5], ["Ti", "1b", 0, 0, 0.5], ["Rh", "4i", 0, 0.5, 0.2471], ["Ge", "1c", 0.5, 0.5, 0]]}}, "values": {"formation_energy_eV_per_atom": -0.747, "energy_above_hull_meV_per_atom": 1, "cohesive_energy_eV_per_atom": 4.97, "band_gap_eV": 0.0, "states_at_fermi_level_per_eV_per_atom": 0.26, "unenhanced_sommerfeld_coefficient_mJ_per_K2_per_mol_of_atoms": 0.6, "density_g_per_cm3": 8.51, "volume_Å3_per_atom": 14.16, "magnetic_order": "none", "dimensions_of_bonding": 3, "is_polar": false, "nearest_neighbours_Å": {"Mg–Rh": 2.62, "Rh–Ge": 2.62, "Ti–Rh": 2.65}, "neighbours": {"Mg1": "8 Rh at 2.62 Å, 4 Ge at 3.03 Å and 2 Ti at 3.09 Å", "Mg2": "8 Rh at 2.65 Å, 4 Ti at 3.03 Å and 2 Ge at 3.09 Å", "Ti": "8 Rh at 2.65 Å and 6 Mg (4 at 3.03 and 2 at 3.09 Å)", "Rh": "4 Mg (2 at 2.62 and 2 at 2.65 Å), 2 Ge at 2.62 Å, 2 Ti at 2.65 Å and 6 Rh (4 at 3.03, 1 at 3.04 and 1 at 3.14 Å)", "Ge": "8 Rh at 2.62 Å and 6 Mg (4 at 3.03 and 2 at 3.09 Å)"}, "lowest_mixture_of_other_formulas": [{"formula": "Mg2Rh3Ge", "space_group": "P-3m1", "share_of_atoms": 0.5, "formation_energy_eV_per_atom": -0.659, "structure_is_from": "OQMD"}, {"formula": "MgTiRh2", "space_group": "P4/mmm", "share_of_atoms": 0.333, "formation_energy_eV_per_atom": -0.838, "structure_is_from": "OQMD"}, {"formula": "Rh2TiGe", "space_group": "I4/mmm", "share_of_atoms": 0.167, "formation_energy_eV_per_atom": -0.831, "structure_is_from": "OQMD"}], "energy_above_that_mixture_meV_per_atom": 1}, "notes_on_the_results": {"notes": ["No lower state came from starting with parallel spins.", "Its electrons could fill whole bands, but these overlap the next by at least 0.75 eV."]}, "run_times": {"relaxation_and_ground_state": ["The learned potential PET-MAD, first guess at the structure, which DFT may not use (8 atoms): 9 s on 4 vCPUs (Intel Xeon).", "r²SCAN single point, 5 runs (8 atoms): from 8 s (256 k-points, light settings) to 13 s (256 k-points, spin-polarised, light settings) on 4 vCPUs (AMD EPYC), summing to 53 s.", "r²SCAN relaxation (8 atoms, 360 k-points, 5 steps): 19 s on 4 vCPUs (AMD EPYC).", "r²SCAN single point with band energies (8 atoms, 392 k-points, bands at 193 k-points): 17 s on 4 vCPUs (AMD EPYC).", "Together these used 6.5 vCPU-minutes."]}}